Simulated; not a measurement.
{"formula": "BaLa(BO3)2", "space_group": "R-3", "property": "plasma frequency and Fermi velocity", "method": {"name": "r²SCAN", "program": "The DFT code and BoltzTraP2 26.3.1", "known_error": "In our tests on 28 metals, its plasma frequencies missed the measured ones by 13% in the median and were mostly too high, most of all in the magnets Fe and FeSn, at 1.7 and 2.6 times the measured."}, "notes": ["BoltzTraP2 interpolated the bands from 5113 irreducible k-points. The sums over the Fermi surface are at 300 K, without spin–orbit coupling. The plasma frequency is Drude's, unscreened. All electrons are taken to have one mean free path λ, which isn't calculated. Correlations that make electrons heavier are left out.", "These are the figures of the magnetic order that is given, and can change much with that order.", "The remaining notes are on the crystal's structure and ground state.", "r²SCAN can give a metal moments that are too large, or that the real one lacks, and can choose the wrong order."], "caution": "The crystal's structure or ground state is in some doubt; see the notes after the results.", "values": {"plasma_frequency_eV": 0.9, "rms_fermi_velocity_1e5_m_per_s": 0.85, "resistivity_times_mean_free_path_1e-16_ohm_m2": 57.0, "lowest_plasma_frequency_eV": 0.64, "highest_plasma_frequency_eV": 1.0, "resistivity_times_mean_free_path_along_best_axis_1e-16_ohm_m2": 47.5, "resistivity_times_mean_free_path_along_worst_axis_1e-16_ohm_m2": 95.0, "spin_polarisation_of_current_percent": -100}, "structure": {"cell": {"a": 5.339, "c": 19.024}, "sites": [["Ba", "3a", 0, 0, 0], ["La", "3b", 0, 0, 0.5], ["B", "6c", 0, 0, 0.2446], ["O", "18f", 0.0327, 0.2712, 0.2449]], "relaxed_in": "r²SCAN", "starting_structure": "a calculated one from the Alexandria database"}, "ground_state": {"method": "r²SCAN", "program": "dft", "energy_above_hull_meV_per_atom": 126, "magnetic_order": "ferromagnetic", "kind_of_order_is_decided_in_this_method": false}, "notes_on_the_results": {"notes": ["The plasma frequency is 1.00 eV in the ab plane and 0.64 along c, with a root mean square of 0.90.", "The resistivity times λ is 47.5 × 10⁻¹⁶ Ω m² in the ab plane and 95.0 along c, with a harmonic mean of 57.0.", "The mean plasma frequency is 0.00 eV for the majority spin and 0.90 eV for the minority spin, which add in squares. In these sums the two spins have 0.00 and 0.66 states per eV and atom. With one relaxation time, the current's spin polarisation is 100%, in favour of the minority spin.", "The remaining notes are on the crystal's structure and ground state.", "The magnetic order is undecided, since a rougher run with opposed spins, which are slight within the atomic spheres, ended near or below parallel spins and wasn't followed up.", "The crystal's carriers and moments are those of holes in its anions' p bands. A functional without exact exchange spreads such holes too far, and so can a hybrid on the same symmetric structure. A real crystal would probably trap them, on single anions or in bonds between two, and not be a magnetic metal."]}, "run_times": {"this_property": ["r²SCAN single point with band energies, 14 runs (10 atoms, 675 k-points, spin-polarised): from 14 s (bands at 114 k-points) to 33 s (bands at 1,022 k-points) on 16 vCPUs, summing to 6.1 min.", "BoltzTraP2, band interpolation and Boltzmann transport, 4 runs (10 atoms, 3 bands): from 2 s (266 irreducible k-points) to 27 s (2,024 irreducible k-points) on 4 vCPUs (AMD EPYC), summing to 39 s.", "BoltzTraP2, band interpolation and Boltzmann transport (10 atoms, 3 bands, 5,113 irreducible k-points): 82 s on 32 vCPUs (AMD EPYC).", "Together these used 2.4 vCPU-hours."]}}